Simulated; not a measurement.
{"formula": "C12H13Br2OP", "space_group": "Cc", "property": "spin–orbit splittings at the band edges", "method": {"name": "r²SCAN with spin–orbit coupling", "program": "dft", "known_error": "In our tests on 11 semiconductors with no atom heavier than tellurium, r²SCAN's split-off energies were typically 5% under the measured ones (in Carrier and Wei, arXiv:cond-mat/0403409), while its gaps are usually too narrow, and its spin splittings have had only one test against measurement (Sakano et al., arXiv:1205.3005)."}, "notes": ["The bands, and so the gap, were made self-consistent with spin–orbit coupling, with no atom moved.", "Coordinates of k are in the reciprocal axes of the conventional cell.", "The remaining notes are on the crystal's structure and ground state.", "In a crystal of molecules, the gap in r²SCAN+rVV10 was typically 35 to 45% narrower than by G₀W₀ in our tests."], "structure": {"cell": {"a": 13.639, "b": 9.799, "c": 10.915, "beta": 119.9}, "sites": [["C", "4a", 0, 0.0353, 0], ["C", "4a", 0.0145, 0.1751, 0.9939], ["C", "4a", 0.1457, 0.3828, 0.6961], ["C", "4a", 0.1732, 0.1604, 0.8299], ["C", "4a", 0.1926, 0.2419, 0.7291], ["C", "4a", 0.2513, 0.2013, 0.6653], ["C", "4a", 0.2601, 0.3035, 0.5707], ["C", "4a", 0.3062, 0.0664, 0.6806], ["C", "4a", 0.3415, 0.4592, 0.2624], ["C", "4a", 0.3569, 0.3187, 0.2567], ["C", "4a", 0.4138, 0.4677, 0.8847], ["C", "4a", 0.4433, 0.2519, 0.3722], ["H", "4a", 0.0561, 0.0221, 0.594], ["H", "4a", 0.0832, 0.2283, 0.0819], ["H", "4a", 0.2023, 0.2178, 0.9279], ["H", "4a", 0.0825, 0.145, 0.7879], ["H", "4a", 0.1523, 0.4365, 0.7875], ["H", "4a", 0.214, 0.0609, 0.8526], ["H", "4a", 0.2905, -0.0045, 0.7457], ["H", "4a", 0.3004, 0.2629, 0.1615], ["H", "4a", 0.3412, 0.3051, 0.5739], ["H", "4a", 0.2747, 0.0206, 0.5762], ["H", "4a", 0.3977, 0.078, 0.7269], ["H", "4a", 0.4039, 0.3587, 0.891], ["H", "4a", 0.4581, 0.1439, 0.3681], ["P", "4a", 0.219, 0.4667, 0.6143], ["O", "4a", 0.1571, 0.4348, -0.0026], ["Br", "4a", 0.1503, 0.2573, 0.368], ["Br", "4a", 0.4792, 0.1191, 0.062]], "relaxed_in": "r²SCAN+rVV10", "starting_structure": "a measured one from the Crystallography Open Database"}, "values": {"r²SCAN_gap_without_the_coupling_eV": 3.69, "r²SCAN_gap_with_the_coupling_eV": 3.66, "valence_top_at": "near k = (0, 0.17, 0)", "conduction_bottom_at": "near k = (0, 0.17, 0)", "valence_spin_splitting_meV": 29, "valence_spin_splitting_coefficient_α_eV_Å": 0.16, "conduction_spin_splitting_meV": 5}, "ground_state": {"method": "r²SCAN+rVV10", "program": "dft", "energy_above_hull_meV_per_atom": 165, "magnetic_order": "none"}, "notes_on_the_results": {"notes": ["Without the coupling, neither edge is a threefold level that lies clear of the other bands, so no split-off energy is given.", "Spins at the valence edge: the band's two branches lie 29 meV apart. The edge lies 0.107 Å⁻¹ from Γ, where time reversal makes them meet, and 12 meV higher than the band there. Near Γ they part by 2αk, with a linear coefficient α of 0.16 eV Å along [0 1 0] and next to nothing across it. The spins keep mostly to one axis, along [3 0 2]. Their component along it makes up 99% of their squared length, with each direction of k weighted by its splitting squared. Rashba's pattern makes up 56% of the spins' squared length, with the same weights.", "Spins at the conduction edge: the band's two branches lie 4.5 meV apart. The edge lies 0.107 Å⁻¹ from Γ, where time reversal makes them meet, and 3.9 meV lower than the band there. The mean of the two branches is lower at the edge too, and without the coupling the edge already lies 0.08 Å⁻¹ from Γ. So it has been moved by something besides the splitting, and no linear coefficient describes it. Close to Γ the band's branches part by 2αk, with α of 0.06 eV Å along [0 1 0] and next to nothing across it, which doesn't count as the edge's."]}, "run_times": {"this_property": ["r²SCAN single point, 2 runs (58 atoms): 8 s (18 k-points) and 19 s (64 k-points) on 16 vCPUs (AMD EPYC).", "r²SCAN single point with band energies, 3 runs (58 atoms, 18 k-points): from 23 s (bands at 6 k-points) to 57 s (bands at 17 k-points) on 16 vCPUs, summing to 1.9 min.", "r²SCAN+SOC single point with band energies (58 atoms, 18 k-points, with a search for the band edges over many further k-points): 78 s on 16 vCPUs (AMD EPYC).", "Together these used 58 vCPU-minutes."]}}